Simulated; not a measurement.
{"formula": "ZnRu2O6", "space_group": "P321", "property": "orbital make-up of the electronic states", "method": {"name": "r²SCAN, with Löwdin's projections of the states", "program": "our DFT code", "known_error": "In our tests on 61 crystals, our DFT code and VASP agreed within 0.05 eV on a centre and 1 point on a share nine times in ten, but another choice of orbitals often changes a share by 10 to 60% of itself, and typically moves a centre by 0.1 eV, or by 0.3 for an early metal's d and 0.7 for a metal's p."}, "notes": ["Our DFT code projects the states on free atoms' orbitals, made orthogonal by Löwdin's method, and our own script averages over energy, so counts and shares are approximate.", "A shell's centre is the mean energy of the middle 80% of its filled states, over all its element's atoms, and its marks are the means around their 10% and 90% points. Its count includes its share of the bonds, so a formally empty shell has one too.", "What a shell has below the lowest energy that is counted, as in the 2s bands of N, O and F, is left out, so its count can be short.", "In our tests against measurement (in arXiv:1505.05245 and arXiv:2007.11150), r²SCAN put the d states of Zn and Cd 1.6 to 3.2 eV too high.", "Energies are from the Fermi level, and states are counted down to −12 eV, or −17 for Zn 3d. A shell may have gaps between its marks, so its centre is a mean and needn't be a level. Weight in a distant band can pull a mark far out, and the centre too.", "Densities of states are of both spins, and are converged to about 5%, except beside narrow peaks and in dips. Those at the Fermi level are averaged over about 0.1 eV, so beside a steep edge they take in its tail.", "The rest of the states lies in shells that aren't named, such as most elements' outer s, or in no orbital, as between the atoms. Most metals' empty p shells aren't projected on, so their neighbours' counts and shares take in part of that weight.", "The remaining notes are on the crystal's structure and ground state.", "Without a U, r²SCAN can turn an insulating oxide or halide with moments into a metal.", "r²SCAN can give a metal moments that are too large, or that the real one lacks, and can choose the wrong order."], "caution": "The crystal's structure or ground state is in some doubt; see the notes after the results.", "structure": {"cell": {"a": 8.578, "c": 4.321}, "sites": [["Zn", "1a", 0, 0, 0], ["Zn", "2d", "1/3", "2/3", 0.4996], ["Ru", "3e", 0.654, 0, 0], ["Ru", "3f", 0.3202, 0, 0.5], ["O", "6g", 0.1023, 0.5439, 0.7496], ["O", "6g", 0.1105, 0.8797, 0.7548], ["O", "6g", 0.2155, 0.7805, 0.254]], "relaxed_in": "r²SCAN", "starting_structure": "a calculated one from the Alexandria database"}, "values": {"filled_shells": {"Zn 3d": {"electrons_per_atom": 9.9, "centre_eV": -5.38, "lower_mark_eV": -6.8, "upper_mark_eV": -3.0}, "Ru 4d": {"electrons_per_atom": 5.6, "centre_eV": -4.45, "lower_mark_eV": -7.6, "upper_mark_eV": -0.8}, "O 2p": {"electrons_per_atom": 4.9, "centre_eV": -4.1, "lower_mark_eV": -7.3, "upper_mark_eV": -1.2}}, "states_at_the_fermi_level_per_eV_per_atom": 0.1, "mean_states_per_eV_per_atom_in_ranges_from_the_fermi_level": {"−1.5 to 0 eV": 0.47, "−0.3 to 0 eV": 0.31, "0 to 0.3 eV": 0.07, "0 to 1.5 eV": 0.44}, "shares_at_the_fermi_level_percent": {"O 2p": 58, "Ru 4d": 38, "Zn 3d": 2, "the rest": 2}, "states_at_the_fermi_level_per_eV_per_atom_of_its_element": {"Zn 3d": 0.017, "Ru 4d": 0.18, "O 2p": 0.09}}, "ground_state": {"method": "r²SCAN", "program": "our DFT code", "energy_above_hull_meV_per_atom": 45, "magnetic_order": "ferrimagnetic"}, "notes_on_the_results": {"notes": ["Within 1.5 eV of the Fermi level the density of states, per eV and atom and averaged over about 0.1 eV, is highest (0.96) at +1.10 eV. It stays above half of that from +0.53 to +1.23 eV. Unaveraged, it is under 0.002, as in a gap or a very light band, from about +1.30 to +1.55 eV.", "The remaining notes are on the crystal's structure and ground state.", "The crystal lies 45 meV per atom above another structure of this formula, one built by analogy with a form of MgRu₂O₆, in space group P4_2/mnm.", "Its opposed Ru moments are equal, as in an antiferromagnet, and it counts as ferrimagnetic only because no symmetry relates their sites.", "The ground state leaves out spin–orbit coupling, which is strong on Ru, and can change or remove the moments, and with them the order and any gap."]}, "run_times": {"this_property": ["Our DFT code, r²SCAN single point with density of states (27 atoms, 200 k-points, 1,215-point k-mesh for the density of states, spin-polarised): 3.3 min on 16 vCPUs (AMD EPYC)."]}}